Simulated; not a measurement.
{"formula": "Ca2Pd4Si3", "space_group": "Cmce", "property": "Bader charges", "method": {"name": "r²SCAN, with Bader's analysis of the density", "program": "our DFT code", "known_error": "In our tests on over 100 crystals, our DFT code's and VASP's mean charges of an element differed by 0.01 e in the median, and by about 0.3 e at most, in perchlorates, where our DFT code's match a calculation with all the electrons."}, "notes": ["Sites are numbered by element in the order of the structure's list, and are given only where an element's atoms differ by 0.05 e or more.", "A Bader charge is not an oxidation state: in a salt it's usually smaller, and in an alloy it also counts how the atoms share the space.", "Our own script averages the atoms' charges, and gives any maximum of the density on a bond between two like atoms of a non-metal or metalloid to those atoms.", "Electrons between the atoms, as in an electride, count as an atom's unless the density has a maximum there."], "values": {"mean_charges_e": {"Ca": 1.38, "Pd": -0.8, "Si": 0.16}, "charges_of_unlike_sites_e": {"Pd1": -0.77, "Pd2": -0.84, "Si1": -0.11, "Si2": 0.29}, "mean_basin_volumes_Å3": {"Ca": 12.7, "Pd": 20.0, "Si": 15.7}}, "structure": {"cell": {"a": 5.499, "b": 15, "c": 7.407}, "sites": [["Ca", "8f", 0, 0.1031, 0.4046], ["Pd", "8e", 0.25, 0.4299, 0.25], ["Pd", "8f", 0, 0.1871, 0.0151], ["Si", "4a", 0, 0, 0], ["Si", "8e", 0.25, 0.2657, 0.25]], "relaxed_in": "r²SCAN", "starting_structure": "a calculated one from the Alexandria database"}, "ground_state": {"method": "r²SCAN", "program": "our DFT code", "energy_above_hull_meV_per_atom": 74, "magnetic_order": "none"}, "run_times": {"this_property": ["Our DFT code, r²SCAN single point with Bader charges (18 atoms, 320 k-points): 47 s on 16 vCPUs (Intel Xeon)."]}}